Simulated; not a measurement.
{"formula": "CsH3As4O12", "space_group": "P1", "property": "spin–orbit splittings at the band edges", "method": {"name": "r²SCAN with spin–orbit coupling", "program": "dft", "known_error": "In our tests on 11 semiconductors with no atom heavier than tellurium, r²SCAN's split-off energies were typically 5% under the measured ones (in Carrier and Wei, arXiv:cond-mat/0403409), while its gaps are usually too narrow, and its spin splittings have had only one test against measurement (Sakano et al., arXiv:1205.3005)."}, "notes": ["The bands, and so the gap, were made self-consistent with spin–orbit coupling, with no atom moved.", "Coordinates of k are in the reciprocal axes of the conventional cell.", "The remaining notes are on the crystal's structure and ground state.", "The gap in r²SCAN is typically 20 to 30% too narrow, by our tests."], "structure": {"cell": {"a": 5.211, "b": 7.187, "c": 8.013, "alpha": 114.93, "beta": 94.51, "gamma": 95.14}, "sites": [["Cs", "1a", -0.0051, -0.0024, -0.0009], ["H", "1a", 0.4665, 0.0279, 0.6833], ["H", "1a", 0.5147, 0.956, 0.3171], ["H", "1a", 0.9671, 0.5163, 0.0232], ["As", "1a", 0.1407, 0.3624, 0.6929], ["As", "1a", 0.3886, 0.6744, 0.5587], ["As", "1a", 0.5905, 0.3085, 0.4472], ["As", "1a", 0.8358, 0.6223, 0.3182], ["O", "1a", 0.1028, 0.7601, 0.4737], ["O", "1a", 0.0926, 0.3577, 0.8911], ["O", "1a", 0.2076, 0.6135, 0.7236], ["O", "1a", 0.3094, 0.4101, 0.3821], ["O", "1a", 0.4038, 0.2376, 0.6127], ["O", "1a", 0.4773, 0.927, 0.735], ["O", "1a", 0.5013, 0.058, 0.267], ["O", "1a", 0.5774, 0.7503, 0.3911], ["O", "1a", 0.6752, 0.5764, 0.6193], ["O", "1a", 0.7733, 0.3704, 0.2771], ["O", "1a", 0.874, 0.6342, 0.1157], ["O", "1a", 0.8805, 0.2255, 0.5255]], "relaxed_in": "r²SCAN", "starting_structure": "a guess, made by putting other elements into another crystal's structure, and relaxing or resizing it with learned potentials"}, "values": {"r²SCAN_gap_without_the_coupling_eV": 3.83, "r²SCAN_gap_with_the_coupling_eV": 3.83, "valence_top_at": "zone-boundary point k = (0, 0.5, 0)", "conduction_bottom_at": "Γ", "valence_spin_splitting_meV": 0, "valence_spin_splitting_coefficient_α_eV_Å": "under 0.05", "conduction_spin_splitting_meV": 0, "conduction_spin_splitting_coefficient_α_eV_Å": "under 0.05"}, "ground_state": {"method": "r²SCAN", "program": "dft", "energy_above_hull_meV_per_atom": 0, "magnetic_order": "none"}, "notes_on_the_results": {"notes": ["Without the coupling, neither edge is a threefold level that lies clear of the other bands, so no split-off energy is given.", "Spins at the valence edge: the band's two branches lie within 1 meV of each other. Near the zone-boundary point k = (0, 0.5, 0) they have no splitting that is linear in k, or one with a coefficient under 0.05 eV Å.", "Spins at the conduction edge: the band's two branches lie within 1 meV of each other. Near Γ they have no splitting that is linear in k, or one with a coefficient under 0.05 eV Å."]}, "run_times": {"this_property": ["r²SCAN+SOC single point with band energies (20 atoms, 45 k-points, with a search for the band edges over many further k-points): 60 s on 16 vCPUs (AMD EPYC)."]}}